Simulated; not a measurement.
{"formula": "NiSn3F9", "space_group": "Cc", "property": "band gap and magnetic moments under pressure", "method": {"name": "r²SCAN+U (U = 2.4 eV on Ni), from cells of slightly less and more volume with the shape and atoms relaxed, at 0 K", "program": "dft", "known_error": "In our tests of r²SCAN on nine mostly stiff crystals without moments, the gap's dE/d ln V was on average 1.0 eV from the measured one and its dE/dP 7 meV per GPa, though a soft crystal's error per GPa can be many times that, and those tests say nothing of a magnet's slopes."}, "notes": ["The slopes leave out spin–orbit coupling, which can change them.", "The remaining notes are on the crystal's structure and ground state.", "In our tests on five chlorides and bromides, the gap in r²SCAN with a U was up to 1.5 eV too narrow. We have tested no fluoride, whose gap may be several eV too narrow.", "r²SCAN+U can choose the wrong magnetic order, or give one to a crystal that really has none."], "caution": "Some of these results are doubtful; see the notes after them.", "values": {"gap_slope_with_pressure_meV_per_GPa": null, "gap_slope_with_log_volume_eV": null, "least_direct_gap_slope_with_log_volume_eV": null, "log_moment_slope_with_log_volume": 0.65, "hydrostatic_bulk_modulus_GPa": 14.3}, "structure": {"cell": {"a": 13.86, "b": 7.162, "c": 9.412, "beta": 114.5}, "sites": [["Ni", "4a", 0, 0.1902, 0], ["Sn", "4a", 0.0647, 0.4869, 0.2906], ["Sn", "4a", 0.2397, 0.0108, 0.3654], ["Sn", "4a", 0.3309, 0.4334, 0.7065], ["F", "4a", 0.0346, 0.2247, 0.8156], ["F", "4a", 0.0475, 0.4631, 0.0562], ["F", "4a", 0.1475, 0.1116, 0.1422], ["F", "4a", 0.1646, 0.289, 0.4285], ["F", "4a", 0.2057, 0.4023, 0.8123], ["F", "4a", 0.3178, 0.1433, 0.7377], ["F", "4a", 0.3515, 0.2169, 0.3724], ["F", "4a", 0.4395, 0.4375, 0.9404], ["F", "4a", 0.4754, 0.2879, 0.6931]], "relaxed_in": "r²SCAN+U (U = 2.4 eV on Ni)", "starting_structure": "a calculated one from the Alexandria database"}, "ground_state": {"method": "r²SCAN+U", "program": "dft", "energy_above_hull_meV_per_atom": 127, "band_gap_eV": 0.75, "band_gap_with_spin_orbit_eV": 0.72, "magnetic_order": "antiferromagnetic"}, "notes_on_the_results": {"notes": ["With 2% less and more volume (steps of 0.02 in ln V), and the shape and atoms relaxed, in the same magnetic order, the pressure changes by +0.29 and −0.29 GPa, which is a bulk modulus of 14.3 GPa. Each 1% of volume changes a by 0.06%, b by 0.24% and c by 0.85%, and the angles too.", "The r²SCAN+U gap changes by −58 meV when squeezed and by +47 meV when stretched. Those make no single slope. The squeezed side alone gives a dE/d ln V of 2.88 eV and the stretched side 2.34, and neither counts as a result.", "The least direct gap changes by −61 meV when squeezed and by +50 meV when stretched. Those make no single slope. The squeezed side alone gives a dE/d ln V of 3.07 eV and the stretched side 2.51, and neither counts as a result.", "The integral of the spin density's size, which is 0.22 μB per atom, changes by −1.44% when squeezed and by +1.15% when stretched, so d ln m/d ln V is 0.65.", "A small strain leads to a lower energy, so the structure may be unstable, and these results are for it with its symmetry kept.", "The remaining notes are on the crystal's structure and ground state.", "A non-collinear magnetic order, of which none was calculated, is likely to be lower."]}, "run_times": {"this_property": ["r²SCAN+U relaxation in a fixed cell, 7 runs (26 atoms, 100 k-points, spin-polarised): from 2.3 min (5 steps) to 10 min (7 steps) on 16 vCPUs, summing to 42 min.", "r²SCAN+U single point with band energies, 3 runs (26 atoms, 100 k-points, spin-polarised): from 58 s (bands at 57 k-points) to 2.6 min (bands at 53 k-points) on 16 vCPUs, summing to 5.3 min.", "Together these used 13 vCPU-hours."]}}